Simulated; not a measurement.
{"formula": "MgSiO3", "space_group": "C2/c", "property": "core-level binding energy in X-ray photoemission", "of": {"line": "Si 2p3/2"}, "method": {"name": "HSE06 without the valence electrons' spin–orbit coupling, with a core electron taken out of one atom in a supercell of 60 atoms, and the valence electrons relaxed (ΔSCF)", "program": "dft", "known_error": "In our tests without moments, this calculation in HSE06 missed 25 measured lines of B to Ti by 0.45 eV on average, mostly on the low side."}, "notes": ["The hole leaves the supercell charged. The DFT code adds 0.87 eV for its periodic images, with the electrons' permittivity of 2.8 that it gives in r²SCAN.", "Counted from the valence band's top, an energy tells as much of that top as of the atom's charge, and a spectrum that is counted from the Fermi level would lie higher.", "The energies are the calculation's own, with no measured line to set their scale. In the supercell, the DFT code's search for a lower state of the electrons was off. Satellites, vibrations and surfaces are left out.", "The remaining notes are on the crystal's structure and ground state.", "A real form can lie above another if it is made at high pressure or temperature. DFT can also misrank two forms, as r²SCAN puts rutile above anatase, and hcp Co above bcc.", "The gap in r²SCAN is typically 20 to 30% too narrow, by our tests."], "structure": {"cell": {"a": 9.39, "b": 8.818, "c": 4.993, "beta": 102.45}, "sites": [["Mg", "4e", 0, 0.0958, 0.25], ["Mg", "4e", 0, 0.7286, 0.25], ["Si", "8f", 0.2017, 0.4095, 0.2853], ["O", "8f", 0.1211, 0.2656, 0.1322], ["O", "8f", 0.1218, 0.0916, 0.6408], ["O", "8f", 0.1469, 0.4419, 0.5785]], "relaxed_in": "r²SCAN", "starting_structure": "a calculated one from the Materials Project"}, "values": {"binding_energy_from_the_valence_band_top_eV": 99.05, "counted_from": "the valence band's top"}, "ground_state": {"method": "r²SCAN", "program": "dft", "energy_above_hull_meV_per_atom": 9, "magnetic_order": "none"}, "notes_on_the_results": {"notes": ["The same calculation in plain r²SCAN gives 101.63 eV. Part of that difference is the core's own, and alike in all of the element's crystals.", "The remaining notes are on the crystal's structure and ground state.", "The crystal lies 9 meV per atom above another structure of this formula, a measured one (COD 1548551) in space group P2_1/c."]}, "run_times": {"this_property": ["HSE06 single point (20 atoms, 27 k-points): 9 s on 16 vCPUs (AMD EPYC).", "r²SCAN DFPT permittivity and Born charges with their ground state (20 atoms, 48 k-points, further k-points of its own for the field's response): 8 s on 16 vCPUs (AMD EPYC).", "pydefect, image-charge correction: 2 s on 4 vCPUs (AMD EPYC).", "HSE06 ΔSCF core-level binding energy from a ground state and a spin-polarised core-hole run (60 atoms, 9 k-points): 33 min on 16 vCPUs (Intel Xeon).", "r²SCAN single point (20 atoms, 27 k-points): 7 s on 4 vCPUs (AMD EPYC).", "r²SCAN ΔSCF core-level binding energy from a ground state and a spin-polarised core-hole run (60 atoms, 9 k-points): 30 s on 16 vCPUs (AMD EPYC).", "Together these used 9.0 vCPU-hours."]}}